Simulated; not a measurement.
{"material": "amorphous Ge₂₃Se₃₉Te₃₈", "nominal_atomic_percent": {"Ge": 23.0, "Se": 39.0, "Te": 38.0}, "how_its_cells_were_made": "A learned potential (a NEP) cooled 6 melts of about 100 atoms (starting temperature 1200 K) at 0.7 K/ps, under 0.3 GPa, and another, PET-MAD, annealed them. VASP, in r²SCAN+rVV10 without spin, then relaxed each glass's atoms and volume at 0 K. The melts were cooled under a load, which was chosen to bring six trial glasses near their measured densities. So fast a quench leaves more disorder than a real glass has, and the composition may really crystallise or unmix.", "cell": "Number 2 of 6. One cell's values scatter about the glass's.", "atoms_in_the_cell": {"Ge": 23, "Se": 39, "Te": 38}, "structure": {"method": "A learned potential's quench, last relaxed in r²SCAN+rVV10 by our DFT code.", "cubic_cell_side_angstrom": 15.047, "positions_angstrom": {"Ge": [[4.45, 2.44, 7.63], [13.44, 5.32, 8.86], [4.7, 7.72, 5.5], [0.24, 6.83, 11.78], [8.82, 11.51, 4.47], [2.48, 6.52, 3.69], [6.44, 12.71, 3.27], [10.95, 1.62, 3.35], [6.64, 5.2, 6.86], [1.22, 1.55, 8.79], [13.34, 7.99, 6.38], [12.42, 13.62, 1.8], [10.4, 10.1, 7.21], [2.01, 12.44, 14.12], [13.81, 1.7, 8.65], [10.05, 6.58, 7.65], [4.51, 5.09, 0.75], [2.7, 6.18, 13.57], [12.23, 3.57, 0.49], [1.23, 10.56, 11.65], [14.56, 1.54, 2.6], [2.77, 12.86, 2.66], [8.28, 0.04, 5.45]], "Se": [[2.58, 7.05, 11.35], [11.67, 5.55, 14.32], [3.65, 4.03, 13.82], [12.96, 1.7, 10.87], [14.15, 15.0, 0.88], [0.36, 12.65, 12.43], [5.32, 3.4, 9.63], [14.35, 4.79, 10.98], [6.59, 11.52, 5.34], [1.43, 1.33, 4.0], [11.49, 6.48, 9.55], [10.74, 3.74, 2.35], [10.17, 9.67, 4.86], [9.98, 13.39, 5.37], [5.7, 3.29, 5.79], [13.05, 1.3, 4.41], [6.87, 6.84, 5.17], [2.99, 6.16, 6.0], [12.71, 9.82, 7.74], [6.6, 15.04, 3.75], [1.17, 11.85, 1.23], [2.99, 4.51, 2.52], [1.93, 10.99, 9.38], [9.52, 2.04, 5.18], [4.81, 12.03, 1.74], [14.92, 6.75, 7.68], [14.67, 8.9, 4.6], [0.38, 6.33, 14.11], [3.92, 8.43, 3.36], [13.04, 3.54, 7.35], [8.35, 11.81, 2.18], [8.79, 4.58, 7.66], [8.88, 8.56, 8.21], [2.18, 3.07, 7.24], [13.03, 12.28, 3.69], [10.35, 14.76, 2.12], [2.98, 10.39, 13.27], [4.09, 7.36, 0.05], [4.89, 9.02, 7.51]], "Te": [[8.43, 14.18, 11.81], [6.83, 4.39, 1.38], [4.87, 14.88, 7.77], [2.48, 11.72, 4.96], [7.63, 0.43, 7.92], [9.0, 2.94, 13.88], [14.98, 6.77, 3.19], [9.75, 11.47, 10.88], [0.37, 13.16, 6.05], [11.47, 1.53, 14.08], [11.49, 6.41, 5.48], [3.97, 14.84, 11.48], [12.68, 14.69, 7.5], [9.94, 8.04, 12.38], [3.3, 14.72, 14.16], [13.01, 10.19, 2.11], [9.51, 12.35, 8.19], [11.71, 13.38, 11.48], [13.5, 12.95, 9.48], [10.52, 2.0, 10.1], [8.83, 9.64, 14.24], [5.06, 5.82, 8.86], [5.77, 8.74, 11.93], [14.75, 3.7, 1.19], [6.87, 1.4, 12.83], [1.85, 1.78, 11.25], [6.15, 12.67, 12.43], [2.33, 8.83, 8.1], [14.1, 9.11, 11.58], [9.95, 4.24, 11.5], [7.58, 6.88, 11.22], [11.93, 7.32, 1.15], [3.15, 0.39, 2.44], [7.7, 7.23, 0.41], [11.8, 11.78, 0.12], [6.06, 10.96, 10.29], [9.49, 7.24, 2.44], [1.84, 14.13, 8.24]]}}, "density": {"method": "The volume that VASP's r²SCAN+rVV10 gave after the learned potential's quench.", "known_error": "It was about 4% under the measured density in 32 chalcogenide glasses and films.", "g_per_cm3": 4.68}, "thermal_conductivity": {"method": "Calculated by the harmonic theory of Allen and Feldman, in r²SCAN+rVV10 without spin, by our plane-wave PAW DFT code. That relaxed the cell's atoms again at its volume, to 0.003 eV/Å, and found its force constants by perturbation theory, at 300 eV and Γ. They were interpolated to 4×4×4 wavevectors, with the long-ranged forces of the Born charges. A mode's diffusivity sums its couplings to the others by the heat flux, and we gave that sum's delta function a Gaussian's standard deviation of 0.33 meV, which is four spacings of the lower half of the modes. The modes have Bose–Einstein statistics, and the structure is frozen at every temperature. Anharmonicity, the long free paths of sound waves, any electrons' heat and a film's interfaces are left out.", "known_error": "It usually reads low, and it failed its check on changes. For about 35 chalcogenide glasses and films at room temperature, it gave a median of about 0.75 of the measured value, and 0.6 to 1.15 for eight in ten. Most bulk selenides read about 0.7, as did Ge₂Sb₂Te₅, the best-measured film, while one laboratory's films and two Te-rich glasses mostly read high. It followed the changes among bulk Ge–Ga–Se glasses, but among like tellurides it did worse than assuming none. Other temperatures are unchecked, and many such glasses soften or crystallise below 600 K.", "at_300_k_w_per_m_k": 0.126, "along_x_y_and_z_at_300_k_w_per_m_k": [0.143, 0.126, 0.109], "by_temperature_w_per_m_k": {"100 K": 0.117, "150 K": 0.122, "200 K": 0.124, "250 K": 0.125, "300 K": 0.126, "400 K": 0.127, "500 K": 0.127, "600 K": 0.127}}, "dielectric_response": {"method": "Perturbation theory in r²SCAN+rVV10 by our DFT code, on one shifted k-point, with the ions' part from the harmonic modes at Γ. One soft mode can dominate that part in a cell.", "known_error": "These weren't checked against measurements, and defect levels in a quenched cell's gap can inflate them. In 99 chalcogenide cells the electronic constant was a median 6% above that of a method in VASP, and the static one 9%. In this cell, the program warned that the k-points may be too few for this response.", "electronic_dielectric_constant": 9.2, "static_dielectric_constant": 14.6, "mean_born_charges_e": {"Ge": 2.38, "Se": -1.35, "Te": -0.05}}, "run_times": ["r²SCAN+rVV10 relaxation, perturbation theory with a field and Allen–Feldman sums in our DFT code (100 atoms): 2,950 s on 16 vCPUs (AMD EPYC)."]}